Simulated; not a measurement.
{"formula": "CuPuBr5", "space_group": "C2/c", "property": "magnetic ground state among collinear orders", "method": {"name": "r²SCAN+rVV10", "program": "dft", "known_error": "On compounds of Ce, Yb and the actinides in our tests, it told rightly whether a magnet has a net moment or is an antiferromagnet in 29 of 41, and gave moments to 30 of 43 that have no magnetic order."}, "notes": ["The moments are spins alone, and a site's is that within a sphere whose radius is about 0.4 of its atom's shortest bond.", "A label such as Br1 counts that element's sites, in the structure's order.", "The values with spin–orbit coupling rest on a further run, with no atom moved and the spins started along c. All the others leave it out. A small change in an actinide's spin doesn't show that the coupling matters little.", "r²SCAN binds monovalent Cu in halides too weakly against divalent Cu and the metal, by 0.3 to 0.5 eV for each Cu atom in our tests against measurement. So it makes the real CuCl, CuBr and CuI unstable, and halides with less Cu too stable.", "A partly filled 5f shell has several states in r²SCAN, and a calculation can end in one that is up to 0.1 eV per atom above the lowest, with another gap and another ranking of the magnetic orders.", "The moments on plutonium are the spins alone, without the orbital moment, which opposes the spin and is usually as large or larger. The real moments on plutonium, and their order, may be quite different, or they may vanish. With five 5f electrons plutonium's real moment is about 1 μB at most, and with six it is zero, so a larger spin here doesn't mean a larger real moment.", "r²SCAN puts the filled 5f levels of plutonium too high and the empty ones too low, so the real gap may be much wider than r²SCAN's, as it was by 1.5 to 2 eV in our tests of three dioxides.", "The ground state's two gaps alone don't show whether spin–orbit coupling has inverted the bands."], "caution": "Some of these results are doubtful; see the notes after them.", "structure": {"cell": {"a": 10.707, "b": 9.354, "c": 10.42, "beta": 117.56}, "sites": [["Cu", "4e", 0, 0.145, 0.25], ["Pu", "4c", 0.25, 0.25, 0], ["Br", "4e", 0, 0.6736, 0.25], ["Br", "8f", 0.1135, 0.3144, 0.1609], ["Br", "8f", 0.1643, 0.0327, 0.4694]], "relaxed_in": "r²SCAN+rVV10", "starting_structure": "a calculated one from the Alexandria database"}, "values": {"magnetic_order": "ferromagnetic", "kind_of_order_is_decided_in_this_method": true, "net_moment_μB_per_formula_unit": 4.0, "magnetisation_T": 0.2, "site_moments_μB": {"Cu": -0.23, "Pu": 4.3, "Br1": -0.04, "Br2": -0.07, "Br3": -0.05}, "with_spin_orbit": {"sizes_of_spin_moments_μB": {"Cu": 0.19, "Pu": 4.08}, "net_spin_moment_μB_per_formula_unit": 3.88}, "without_it_on_the_same_k_points": {"sizes_of_spin_moments_μB": {"Cu": 0.23, "Pu": 4.3}, "net_spin_moment_μB_per_formula_unit": 4.0}, "list_of_orders": [{"order": "parallel spins", "energy_meV_per_magnetic_atom": 0}, {"order": "spins opposed in none of the Pu–Pu pairs at 5.48 Å and all at 7.00 Å", "energy_meV_per_magnetic_atom": 12.1}, {"order": "spins opposed in all of the Pu–Pu pairs at 5.48 Å and half at 7.00 Å", "energy_meV_per_magnetic_atom": 15.5}, {"order": "spins opposed in all of the Pu–Pu pairs at 5.48 Å and none at 7.00 Å", "energy_meV_per_magnetic_atom": 22}]}, "ground_state": {"method": "r²SCAN+rVV10", "program": "dft", "energy_above_hull_meV_per_atom": 89}, "notes_on_the_results": {"notes": ["By their coarse meshes of k-points, the list's energies can be several meV off.", "The pairs that Br bridges at over 140° are Pu–Br–Pu at 5.48 Å (151°), all parallel.", "This is the lowest state found from 14 collinear starts. The list's distances and energies, per Pu, are from rougher runs with fewer k-points, on the structure relaxed from parallel spins. With the full k-points, and relaxed only where that promised a gain, the best other state lies 11.9 meV per Pu higher. The list leaves out further states, from +23 up."]}}